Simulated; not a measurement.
{"formula": "Ag3(PO4)2", "space_group": "P-1", "property": "Bader charges", "method": {"name": "r²SCAN, with Bader's analysis of the density", "program": "our DFT code", "known_error": "In our tests on over 100 crystals, our DFT code's and VASP's mean charges of an element differed by 0.01 e in the median, and by about 0.3 e at most, in perchlorates, where our DFT code's match a calculation with all the electrons."}, "notes": ["Sites are numbered by element in the order of the structure's list, and are given only where an element's atoms differ by 0.05 e or more.", "A Bader charge is not an oxidation state: in a salt it's usually smaller, and in an alloy it also counts how the atoms share the space.", "Our own script averages the atoms' charges, and gives any maximum of the density on a bond between two like atoms of a non-metal or metalloid to those atoms.", "Electrons between the atoms, as in an electride, count as an atom's unless the density has a maximum there.", "The remaining notes are on the crystal's structure and ground state.", "Without a U, r²SCAN can turn an insulating oxide or halide with moments into a metal.", "r²SCAN can give a metal moments that are too large, or that the real one lacks, and can choose the wrong order."], "caution": "The crystal's structure or ground state is in some doubt; see the notes after the results.", "structure": {"cell": {"a": 4.988, "b": 5.794, "c": 6.541, "alpha": 75.61, "beta": 85.4, "gamma": 68.77}, "sites": [["Ag", "1a", 0, 0, 0], ["Ag", "2i", 0.2953, 0.2545, 0.3114], ["P", "2i", 0.3688, 0.337, 0.7815], ["O", "2i", 0.1933, 0.6094, 0.677], ["O", "2i", 0.239, 0.2332, -0.003], ["O", "2i", 0.3273, 0.675, 0.1716], ["O", "2i", 0.3719, 0.1512, 0.6449]], "relaxed_in": "r²SCAN", "starting_structure": "a calculated one from the Open Quantum Materials Database"}, "values": {"mean_charges_e": {"Ag": 1.11, "P": 3.85, "O": -1.38}, "charges_of_unlike_sites_e": {"Ag1": 1.14, "Ag2": 1.09, "O1": -1.43, "O2": -1.32, "O3": -1.38, "O4": -1.36}, "mean_basin_volumes_Å3": {"Ag": 16.9, "P": 2.9, "O": 14.2}}, "ground_state": {"method": "r²SCAN", "program": "our DFT code", "energy_above_hull_meV_per_atom": 24, "magnetic_order": "antiferromagnetic", "kind_of_order_is_decided_in_this_method": false}, "notes_on_the_results": {"notes": ["The remaining notes are on the crystal's structure and ground state.", "The magnetic order is undecided, since the lowest states are too close to rank with confidence."]}, "run_times": {"this_property": ["Our DFT code, r²SCAN single point with Bader charges (26 atoms, 270 k-points, spin-polarised): 2.5 min on 16 vCPUs (AMD EPYC)."]}}